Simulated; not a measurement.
{"formula": "SrNiGe", "space_group": "Pnma", "property": "band gap", "method": {"name": "HSE06, without phonons or spin–orbit coupling", "program": "dft", "known_error": "In our tests HSE06 closed several narrow gaps, of up to 0.3 eV, and an optical one of 0.75 eV. A zero can also be false where the real crystal has a lower symmetry."}, "structure": {"cell": {"a": 5.72, "b": 4.142, "c": 11.416}, "sites": [["Sr", "4c", 0.1199, 0.25, 0.1443], ["Ni", "4c", 0.0992, 0.25, 0.4563], ["Ge", "4c", 0.3656, 0.25, 0.8733]], "relaxed_in": "r²SCAN", "starting_structure": "a measured one from the Crystallography Open Database"}, "values": {"band_gap_eV": 0.0}, "ground_state": {"method": "r²SCAN", "program": "dft", "energy_above_hull_meV_per_atom": 0, "band_gap_eV": 0.0, "magnetic_order": "none"}, "run_times": {"this_property": ["HSE06 single point with band energies (12 atoms, 64 k-points, bands at 6 k-points): 3.4 min on 16 vCPUs (AMD EPYC)."]}}